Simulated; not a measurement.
{"formula": "Zn(H2SO4)2(HSO4)2", "space_group": "P2_1/c", "property": "orbital make-up of the electronic states", "method": {"name": "r²SCAN+rVV10, with Löwdin's projections of the states", "program": "our DFT code", "known_error": "In our tests on 61 crystals, our DFT code and VASP agreed within 0.05 eV on a centre and 1 point on a share nine times in ten, but another choice of orbitals often changes a share by 10 to 60% of itself, and typically moves a centre by 0.1 eV, or by 0.3 for an early metal's d and 0.7 for a metal's p."}, "notes": ["Our DFT code projects the states on free atoms' orbitals, made orthogonal by Löwdin's method, and our own script averages over energy, so counts and shares are approximate.", "A shell's centre is the mean energy of the middle 80% of its filled states, over all its element's atoms, and its marks are the means around their 10% and 90% points. Its count includes its share of the bonds, so a formally empty shell has one too.", "In our tests against measurement (in arXiv:1505.05245 and arXiv:2007.11150), r²SCAN put the d states of Zn and Cd 1.6 to 3.2 eV too high.", "Energies are from the valence-band top, and states are counted down to −12 eV, or −17 for Zn 3d. A shell may have gaps between its marks, so its centre is a mean and needn't be a level. Weight in a distant band can pull a mark far out, and the centre too.", "The shares of the highest filled and the lowest empty state are means over any states that are degenerate with them. Those within 0.3 eV can differ, since a flatter band nearby can outweigh that state.", "The remaining notes are on the crystal's structure and ground state.", "The gap in r²SCAN+rVV10 is typically 20 to 30% too narrow, by our tests."], "caution": "Some of these results are doubtful; see the notes after them.", "structure": {"cell": {"a": 4.983, "b": 15.278, "c": 7.689, "beta": 104.29}, "sites": [["Zn", "2a", 0, 0, 0], ["H", "4e", 0.1707, 0.2308, 0.7989], ["H", "4e", 0.2811, 0.5257, 0.0963], ["H", "4e", 0.4421, 0.7385, 0.8622], ["S", "4e", 0.1361, 0.6666, 0.2484], ["S", "4e", 0.4232, 0.0853, 0.7611], ["O", "4e", 0.0274, 0.1079, 0.1729], ["O", "4e", 0.0503, 0.2357, 0.3656], ["O", "4e", 0.2691, 0.0398, 0.5848], ["O", "4e", 0.2833, 0.5639, 0.7041], ["O", "4e", 0.2964, 0.6289, 0.135], ["O", "4e", 0.3023, 0.0596, 0.9068], ["O", "4e", 0.3236, 0.7162, 0.4056], ["O", "4e", 0.3726, 0.1787, 0.717]], "relaxed_in": "r²SCAN+rVV10", "starting_structure": "a calculated one from the Materials Project"}, "values": {"filled_shells": {"Zn 3d": {"electrons_per_atom": 10.0, "centre_eV": -3.43, "lower_mark_eV": -5.1, "upper_mark_eV": -1.6}, "H 1s": {"electrons_per_atom": 0.4, "centre_eV": -8.51, "lower_mark_eV": -10.7, "upper_mark_eV": -4.0}, "S 3p": {"electrons_per_atom": 1.3, "centre_eV": -6.47, "lower_mark_eV": -9.1, "upper_mark_eV": -3.1}, "O 2p": {"electrons_per_atom": 4.9, "centre_eV": -3.13, "lower_mark_eV": -7.8, "upper_mark_eV": -0.5}}, "shares_within_0.3_eV_of_the_valence_band_top_percent": {"O 2p": 94, "Zn 3d": 5, "the rest": 1}, "shares_within_0.3_eV_of_the_conduction_band_bottom_percent": {"H 1s": 16, "O 2p": 10, "S 3p": 1, "the rest": 73}, "shares_of_the_highest_filled_state_percent": {"O 2p": 89, "Zn 3d": 10, "the rest": 1}, "shares_of_the_lowest_empty_state_percent": {"H 1s": 18, "O 2p": 9, "S 3p": 1, "the rest": 72}}, "ground_state": {"method": "r²SCAN+rVV10", "program": "our DFT code", "energy_above_hull_meV_per_atom": 0, "magnetic_order": "none"}, "notes_on_the_results": {"notes": ["What a shell has below the lowest energy that is counted, as in the 2s bands of N, O and F, is left out, so its count can be short. That limit may run through a band here, so the marks and centres of H 1s may depend on it.", "The rest of the states lies in shells that aren't named, such as most elements' outer s, or in no orbital, as between the atoms. At the conduction-band bottom it is so large that the named shells are a poor description. Most metals' empty p shells aren't projected on, so their neighbours' counts and shares take in part of that weight."]}, "run_times": {"this_property": ["Our DFT code, r²SCAN+rVV10 single point with density of states (54 atoms, 60 k-points, 384-point k-mesh for the density of states): 2.5 min on 16 vCPUs (AMD EPYC)."]}}